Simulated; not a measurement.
{"formula": "Na4SnO3", "space_group": "Cc", "property": "electric field gradients and quadrupole couplings", "method": {"name": "r²SCAN", "program": "dft", "known_error": "In our tests on 74 crystals, 83 quadrupole couplings of various elements lay typically 10% from the measured ones, and within 25% four times in five, though small ones can be far off."}, "notes": ["The gradients are for atoms at rest. Vzz is the tensor's principal value of largest size. A coupling is the size of eQVzz/h, for the isotope's tabulated quadrupole moment Q (Stone, IAEA, INDC(NDS)-0833, 2021). A site's number counts its element's sites in the structure's order.", "Spin–orbit coupling is left out, which can move the gradients at and beside Sn. In our tests it moved some heavy elements' by next to nothing, and Bi's in Bi₂Se₃ by over half.", "The remaining notes are on the crystal's structure and ground state.", "The gap in r²SCAN is typically 20 to 30% too narrow, by our tests."], "values": {"sites": {"Na1": {"Vzz_1e21_V_per_m2": -1.46, "asymmetry": 0.2, "Vzz_axis": "towards a neighbouring O", "isotope": "23Na", "quadrupole_coupling_size_MHz": 3.67, "highest_NQR_line_MHz": 1.85}, "Na2": {"Vzz_1e21_V_per_m2": 1.2, "asymmetry": 0.69, "Vzz_axis": "at 22° to its shortest bond (to O)", "isotope": "23Na", "quadrupole_coupling_size_MHz": 3.03, "highest_NQR_line_MHz": 1.63}, "Na3": {"Vzz_1e21_V_per_m2": -3.8, "asymmetry": 0.05, "Vzz_axis": "towards a neighbouring O", "isotope": "23Na", "quadrupole_coupling_size_MHz": 9.56, "highest_NQR_line_MHz": 4.78}, "Na4": {"Vzz_1e21_V_per_m2": 1.92, "asymmetry": 0.3, "Vzz_axis": "at 69° to its shortest bond (to O)", "isotope": "23Na", "quadrupole_coupling_size_MHz": 4.83, "highest_NQR_line_MHz": 2.45}, "Sn": {"Vzz_1e21_V_per_m2": -17.1, "asymmetry": 0.18}, "O1": {"Vzz_1e21_V_per_m2": 4.97, "asymmetry": 0.18, "isotope": "17O", "quadrupole_coupling_size_MHz": 3.08, "highest_NQR_line_MHz": 0.918}, "O2": {"Vzz_1e21_V_per_m2": 5.89, "asymmetry": 0.33, "isotope": "17O", "quadrupole_coupling_size_MHz": 3.65, "highest_NQR_line_MHz": 1.07}, "O3": {"Vzz_1e21_V_per_m2": 6.31, "asymmetry": 0.3, "isotope": "17O", "quadrupole_coupling_size_MHz": 3.91, "highest_NQR_line_MHz": 1.15}}}, "structure": {"cell": {"a": 5.785, "b": 16.627, "c": 5.852, "beta": 110.08}, "sites": [["Na", "4a", 0, 0.0338, 0], ["Na", "4a", 0.017, 0.4565, 0.0328], ["Na", "4a", 0.0184, 0.2467, 0.0049], ["Na", "4a", 0.4681, 0.3591, 0.0601], ["Sn", "4a", 0.0209, 0.3574, 0.5039], ["O", "4a", 0.222, 0.3396, 0.283], ["O", "4a", 0.2541, 0.4343, 0.7408], ["O", "4a", 0.2773, 0.0623, 0.7907]], "relaxed_in": "r²SCAN", "starting_structure": "a calculated one from the Materials Project"}, "ground_state": {"method": "r²SCAN", "program": "dft", "energy_above_hull_meV_per_atom": 0, "magnetic_order": "none"}, "run_times": {"this_property": ["r²SCAN single point with electric field gradients (16 atoms, 162 k-points): 12 s on 16 vCPUs (AMD EPYC)."]}}